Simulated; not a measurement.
{"formula": "Sc4RuSb", "space_group": "P2_1/m", "property": "magnetic ground state among collinear orders", "method": {"name": "r²SCAN", "program": "dft", "known_error": "On metals with no moment on V to Ni or in an f shell in our tests, it told rightly whether a magnet has a net moment or is an antiferromagnet in 4 of 7, gave moments to 7 of 18 that have no magnetic order, and made weak magnets' moments several times too large. Its competing phases and elements may have used any of our builds. Put on one zero, their energies agreed within 0.13 meV per atom in nine of ten, but about one magnetic run in fifty ended in another state."}, "notes": ["The moments are spins alone, and a site's is that within a sphere whose radius is about 0.4 of its atom's shortest bond.", "A label such as Sc2 counts that element's sites, in the structure's order.", "The values with spin–orbit coupling rest on a further run, with no atom moved and the spins started along c. All the others leave it out.", "r²SCAN can give a metal moments that are too large, or that the real one lacks, and can choose the wrong order."], "caution": "Some of these results are doubtful; see the notes after them.", "values": {"magnetic_order": "antiferromagnetic", "kind_of_order_is_decided_in_this_method": true, "net_moment_μB_per_formula_unit": 0.0, "site_moments_μB": {"Sc2": [0.29, -0.29], "Sc3": [0.13, -0.13], "Sb": [0.03, -0.03]}, "with_spin_orbit": {"sizes_of_spin_moments_μB": {"Sc": {"from": 0.0, "to": 0.29}}}, "without_it_on_the_same_k_points": {"sizes_of_spin_moments_μB": {"Sc": {"from": 0.0, "to": 0.29}}}, "list_of_orders": [{"order": "the ground state's order (spins opposed in none of the Sc2–Sc2 pairs at 4.68 Å, none at 4.79 Å and all at 6.39 Å)", "energy_meV_per_magnetic_atom": -15.0}, {"order": "parallel spins", "energy_meV_per_magnetic_atom": 0}, {"order": "spins opposed in all of the Sc2–Sc2 pairs at 4.68 Å, all at 4.79 Å and all at 6.39 Å", "energy_meV_per_magnetic_atom": 0.7}, {"order": "spins opposed in all of the Sc2–Sc2 pairs at 4.68 Å, none at 4.79 Å and all at 6.39 Å", "energy_meV_per_magnetic_atom": 3.6}]}, "structure": {"cell": {"a": 5.248, "b": 6.109, "c": 8.055, "beta": 99.63}, "sites": [["Sc", "2e", 0.1373, 0.25, 0.0571], ["Sc", "2e", 0.7815, 0.25, 0.6561], ["Sc", "4f", 0.3193, 0.509, 0.752], ["Ru", "2e", 0.6282, 0.25, 0.9621], ["Sb", "2e", 0.2258, 0.25, 0.4261]], "relaxed_in": "r²SCAN", "starting_structure": "a calculated one from the Alexandria database"}, "ground_state": {"method": "r²SCAN", "program": "dft", "energy_above_hull_meV_per_atom": 68}, "notes_on_the_results": {"notes": ["By their coarse meshes of k-points, the list's energies can be several meV off.", "Spins are parallel out to 6.11 Å, and opposed in all of the Sc2–Sc2 pairs at 6.41 Å and in all at 7.36 Å. The spins form (001) layers 2.5 to 5.5 Å apart, two up and two down.", "This is the lowest state found from 11 collinear starts. The list's distances and energies, per magnetic atom, are from rougher runs with fewer k-points, on the structure relaxed from parallel spins. With the two compared states relaxed and with the full k-points, this state lies 15.4 meV per magnetic atom below parallel spins. The list leaves out further states, from +9.6 up. The atoms that count as magnetic here are 1/4 of the Sc."]}}